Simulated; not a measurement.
{"material": "amorphous Zr₆₀Y₄₀ oxide", "family": "amorphous high-κ oxides", "design": {"base": "Y", "second": "Zr", "second_percent": 60, "third": null, "third_percent": 0, "fourth": null, "fourth_percent": 0, "nitrogen": 0}, "nominal_atomic_percent": {"O": 64.29, "Y": 14.29, "Zr": 21.43}, "method": "One cell of this glass, which learned potentials quenched from the melt and DFT then relaxed. One cell's values scatter about the glass's. Springs kept the hot anions from pairing. So fast a quench leaves more disorder than a real glass has, and the composition may really crystallise or unmix. VASP then calculated the cells in r²SCAN+rVV10 at one k-point, without spin. A cell counts as relaxed if no force is over 0.15 eV/Å. A learned potential proposes how the ions follow a strain or a field, and directions in which it slides are pinned. That can leave one cell's modulus a fifth too high. The moduli are Voigt's averages, an upper bound. Neighbours are counted within 1.32 times the cation's usual distance to its three nearest anions, and their means are over the cations. The mean bond length averages each kind of bond's median. The formation energy is from the elements' crystals and molecules, whose runs had their own cutoff and k-meshes, with no correction. The electrons' responses are plain r²SCAN's. The spectrum is of independent electrons on a finer mesh, with the empty bands raised by HSE06's shift. Tauc's line is fitted where α is 30,000 to 200,000 per cm, and no gap is given where it ends well below the cells' lowest transitions. The index is at 633 nm, from ε∞ in a finite field, with that spectrum's dispersion.", "check_against_measurements": {"summary": "Against measurements on dense films and bulk glasses of oxides and oxynitrides, this method's mean error, and its root-mean-square error in a change, were: density 1% low and 5% (45 cases); Young's modulus 18% low and 21% (29 cases); index 1% high and 3% (34 cases); dielectric constant κ 3% low and 37% (76 cases); Tauc gap 13% low and 23% (31 cases, and 1 with no value). Over amorphous materials of all sorts, they were 1% high and 2% for 50 bond lengths, and 1% high and 13% for 53 coordination numbers. No formation energy or thermal conductivity was compared.", "properties": {"density": {"bar": "met", "least_change_taken_as_resolved": "12%"}, "Young's modulus": {"bar": "missed, with an error in a change of 21% (23% among films), against a bar of 11% and 64% for predicting no change", "least_change_taken_as_resolved": "26%"}, "refractive index": {"bar": "missed, with an error in a change of 4.1% among films, against a bar of 3.5% and 19% for predicting no change", "least_change_taken_as_resolved": "7%"}, "dielectric constant κ": {"bar": "missed, with an error in a change of 37% (45% among films), against a bar of 15% and 90% for predicting no change", "least_change_taken_as_resolved": "57%"}, "Tauc gap": {"bar": "missed, with an error in a change of 23%, against a bar of 9% and 39% for predicting no change", "least_change_taken_as_resolved": "26%"}, "mean bond length": {"bar": "missed, with an error in a change of 2.7% among films, against a bar of 2% and 22% for predicting no change", "least_change_taken_as_resolved": "4%"}, "mean coordination number": {"bar": "missed, with an error in a change of 13% (15% among films), against a bar of 10% and 69% for predicting no change", "least_change_taken_as_resolved": "17%"}}}, "known_limit": "In the comparison with measurements, five of nine films with much La or Zr had a calculated κ of 1.6 to 1.8 times the measured one, though two of LaLuO₃ had a third too little. So a rise in κ that comes from adding either may not be real.", "atoms_in_the_cell": {"O": 63, "Y": 14, "Zr": 21}, "density_g_per_cm3": 5.766, "youngs_modulus_gpa": 145.925, "mean_coordination": 7.0, "mean_bond_length_angstrom": 2.229, "formation_energy_ev_per_atom": -3.788, "bulk_modulus_gpa": 133.721, "shear_modulus_gpa": 55.353, "failures": [], "structure_from_the_learned_potential": {"cubic_cell_side_angstrom": 10.669, "positions_angstrom": {"O": [[5.891, 9.321, 10.321], [8.266, 4.047, 1.978], [3.0, 1.623, 9.748], [10.352, 3.932, 6.073], [8.055, 1.507, 9.163], [5.991, 7.008, 4.969], [1.421, 6.681, 0.06], [8.208, 4.053, 9.828], [3.006, 5.088, 2.4], [4.089, 2.519, 2.95], [10.024, 1.162, 3.105], [4.361, 7.375, 2.014], [6.6, 6.45, 0.65], [5.072, 2.544, 7.747], [0.268, 2.863, 9.771], [8.394, 1.125, 5.517], [3.262, 4.416, 10.433], [0.145, 8.708, 2.755], [2.909, 7.13, 4.675], [8.807, 6.679, 2.237], [2.196, 8.872, 1.111], [0.106, 9.968, 5.168], [6.579, 0.171, 7.09], [2.648, 6.935, 7.777], [10.66, 0.242, 0.476], [0.1, 7.466, 6.45], [5.669, 3.732, 4.996], [8.8, 9.073, 6.652], [5.563, 3.519, 0.814], [5.727, 9.688, 2.45], [2.299, 4.272, 7.95], [10.281, 1.375, 7.396], [8.91, 7.145, 10.0], [8.16, 9.472, 1.34], [2.736, 10.141, 3.975], [1.754, 2.263, 1.559], [7.468, 3.328, 7.256], [3.705, 0.345, 1.653], [1.541, 1.867, 4.807], [5.589, 1.298, 10.136], [10.616, 5.534, 8.463], [7.713, 6.901, 7.497], [0.382, 6.331, 4.003], [3.34, 9.671, 9.666], [2.576, 4.331, 5.025], [4.62, 5.679, 6.619], [10.466, 4.765, 0.842], [0.084, 3.59, 3.341], [8.006, 8.846, 4.184], [7.731, 1.525, 1.411], [8.622, 6.352, 4.949], [2.921, 9.392, 6.912], [2.324, 1.093, 7.38], [6.416, 1.417, 3.827], [8.442, 9.568, 9.168], [8.186, 3.604, 4.431], [5.798, 5.021, 9.131], [4.188, 6.953, 9.984], [5.185, 9.395, 5.089], [5.47, 8.344, 7.553], [0.414, 8.875, 9.069], [5.876, 5.221, 2.762], [4.449, 1.202, 5.585]], "Y": [[9.564, 3.444, 8.12], [1.324, 0.026, 2.291], [8.11, 0.129, 3.145], [6.506, 7.46, 9.327], [9.931, 2.501, 1.231], [6.74, 7.596, 2.73], [10.017, 8.722, 0.577], [1.069, 0.865, 9.25], [3.208, 2.83, 6.474], [4.408, 0.271, 8.216], [1.95, 7.158, 2.548], [7.088, 5.247, 6.074], [4.358, 5.455, 4.315], [1.171, 5.601, 6.303]], "Zr": [[9.973, 8.123, 4.626], [4.28, 9.189, 0.924], [6.471, 3.037, 9.264], [2.234, 8.054, 9.452], [9.58, 7.671, 8.065], [9.386, 5.143, 3.534], [7.341, 0.098, 10.596], [4.702, 5.541, 0.924], [2.155, 3.365, 3.236], [6.552, 3.278, 2.807], [10.061, 2.251, 4.947], [3.965, 7.902, 6.184], [3.85, 2.196, 0.686], [1.837, 10.626, 5.722], [3.932, 5.392, 8.477], [1.16, 4.753, 10.003], [6.852, 8.639, 6.014], [4.608, 0.276, 3.695], [6.412, 2.014, 5.896], [8.593, 0.25, 7.551], [8.526, 5.523, 0.492]]}}, "structure_relaxed_by_dft": {"cubic_cell_side_angstrom": 10.628, "positions_angstrom": {"O": [[5.848, 9.294, 10.308], [8.284, 3.99, 2.021], [3.01, 1.691, 9.662], [10.227, 3.883, 5.892], [8.052, 1.474, 9.107], [5.952, 6.947, 4.953], [1.339, 6.718, 10.539], [8.221, 4.026, 9.833], [2.928, 5.167, 2.37], [4.124, 2.72, 2.838], [9.979, 1.133, 3.053], [4.338, 7.376, 2.053], [6.581, 6.414, 0.661], [5.118, 2.447, 7.737], [0.271, 2.876, 9.68], [8.401, 1.145, 5.459], [3.239, 4.436, 10.396], [0.123, 8.692, 2.784], [2.859, 7.055, 4.717], [8.733, 6.572, 2.368], [2.146, 8.848, 1.087], [0.117, 10.102, 5.121], [6.608, 0.119, 6.974], [2.622, 6.885, 7.762], [0.002, 0.268, 0.459], [0.208, 7.533, 6.425], [5.359, 3.658, 5.236], [8.842, 9.024, 6.583], [5.575, 3.556, 0.686], [5.751, 9.63, 2.446], [2.305, 4.251, 7.889], [10.278, 1.392, 7.301], [8.95, 7.094, 10.0], [8.177, 9.433, 1.315], [2.744, 9.892, 3.933], [1.745, 2.249, 1.516], [7.462, 3.314, 7.242], [3.702, 0.372, 1.708], [1.67, 1.764, 4.637], [5.579, 1.278, 10.122], [10.527, 5.523, 8.313], [7.671, 6.938, 7.489], [0.339, 6.295, 4.042], [3.328, 9.726, 9.666], [2.505, 4.292, 4.975], [4.568, 5.716, 6.604], [10.472, 4.747, 0.827], [0.048, 3.514, 3.341], [7.952, 8.816, 4.189], [7.645, 1.539, 1.409], [8.587, 6.358, 5.097], [2.884, 9.293, 6.994], [2.351, 1.109, 7.299], [6.348, 1.402, 3.803], [8.332, 9.464, 9.08], [7.77, 3.705, 4.458], [5.824, 5.036, 8.958], [4.168, 6.967, 9.982], [5.158, 9.279, 5.076], [5.444, 8.346, 7.568], [0.406, 8.935, 8.982], [5.812, 5.165, 2.748], [4.403, 1.076, 5.584]], "Y": [[9.533, 3.446, 8.024], [1.321, 0.065, 2.332], [8.057, 0.112, 3.121], [6.527, 7.467, 9.332], [9.897, 2.497, 1.18], [6.692, 7.534, 2.762], [10.071, 8.709, 0.568], [1.103, 0.886, 9.179], [3.313, 2.847, 6.4], [4.44, 0.254, 8.146], [1.942, 7.214, 2.654], [6.935, 5.238, 6.175], [4.31, 5.39, 4.299], [1.155, 5.589, 6.229]], "Zr": [[9.912, 8.099, 4.655], [4.241, 9.167, 0.934], [6.477, 3.04, 9.26], [2.237, 8.11, 9.347], [9.585, 7.612, 8.038], [9.28, 5.036, 3.706], [7.32, 0.075, 10.546], [4.644, 5.55, 0.956], [2.119, 3.406, 3.146], [6.508, 3.215, 2.716], [10.204, 2.037, 4.943], [3.971, 7.82, 6.195], [3.873, 2.189, 0.653], [1.932, 10.525, 5.703], [3.9, 5.397, 8.48], [1.149, 4.772, 9.917], [6.869, 8.572, 6.037], [4.609, 0.158, 3.737], [6.424, 2.04, 5.857], [8.596, 0.234, 7.487], [8.519, 5.502, 0.574]]}}, "run_times": ["melt and quench on the learned potential PET-MAD-S 1.6 (with VASP's single points, to correct its pressure), 6 runs (98 atoms): 5,860 to 13,284 s each on 4 vCPUs (AMD EPYC).", "r²SCAN+rVV10 relaxation in VASP, 6 runs (98 atoms): 286 to 1,058 s each on 16 vCPUs (AMD EPYC, Intel Xeon).", "r²SCAN response to a field in VASP, 4 runs (98 atoms): 1,063 to 2,286 s each on 16 vCPUs (AMD EPYC, Intel Xeon).", "r²SCAN+rVV10 force constants in VASP, 4 runs (98 atoms): 606 to 839 s each on 16 vCPUs (AMD EPYC, Intel Xeon).", "r²SCAN+rVV10 elastic constants in VASP, 6 runs (98 atoms): 1,017 to 1,591 s each on 16 vCPUs (AMD EPYC).", "HSE06 levels in VASP, 4 runs (98 atoms): 297 to 409 s each on 16 vCPUs (AMD EPYC).", "r²SCAN optical spectrum in VASP, 4 runs (98 atoms): 607 to 1,400 s each on 16 vCPUs (AMD EPYC, Intel Xeon)."]}